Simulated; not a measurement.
{"formula": "LiCl", "space_group": "P6_3mc", "property": "lattice thermal conductivity", "of": {"temperature_K": 300}, "method": {"name": "the phonons' Boltzmann equation with three-phonon, four-phonon and isotope scattering, and wave-like tunnelling between branches, on forces from r²SCAN", "program": "The DFT code, phono3py 4.13 and FourPhonon 1.3, with our own scripts for the force constants", "known_error": "In our tests near 300 K, some in PBEsol, crystals that were too anharmonic for this method or had imaginary modes came out at 0.3 to 4 times the measured value."}, "notes": ["Wavevectors q are in the reciprocal axes of the conventional cell.", "The remaining notes are on the crystal's structure and ground state.", "The gap of a halide in r²SCAN is typically 25 to 35% too narrow, by our tests."], "caution": "Some of these results are doubtful; see the notes after them.", "values": {"conductivity_W_per_m_K": null}, "structure": {"cell": {"a": 3.895, "c": 6.227}, "sites": [["Li", "2b", "1/3", "2/3", 0], ["Cl", "2b", "1/3", "2/3", 0.3811]], "relaxed_in": "r²SCAN", "starting_structure": "a calculated one from the Materials Cloud three-dimensional crystals database, as copied in the data set Massive Atomic Diversity"}, "ground_state": {"method": "r²SCAN", "program": "dft", "energy_above_hull_meV_per_atom": 0, "magnetic_order": "none"}, "notes_on_the_results": {"notes": ["The conductivity isn't settled, since in displacements as large as thermal motion's at 300 K the cubic forces are 32.5% of the harmonic ones, and we trust force constants of the lattice at rest only up to 30%. Its phonons' widths are on average 2.6% of their frequencies. The fitted force constants give no imaginary phonon.", "The solution itself came to 12.7 W/(m K), as a mean over directions. That and the figures below may be far off, and count as no values. In our tests, crystals that were too anharmonic mostly came out at 0.4 to 0.9 times their measured conductivities, but CuI at 4 times. The force constants were fitted to the forces in 108 randomly displaced supercells, with Born charges found by perturbation theory with r²SCAN.", "By direction, the solution came to 11.7 W/(m K) in the plane of a and b, and 14.5 along c.", "The heat capacity is 1.79 MJ/(m³ K). In displacements as large as classical thermal motion's, the cubic forces are 33% of the harmonic ones. The strongest bonds set that figure, which says little of a loosely held atom. Over all the modes, most of which carry little heat, the phonons' widths are on average 2.6% of their frequencies, and would be 1.1% without four-phonon scattering. Four-phonon collisions make 27% of the scattering of those that carry the heat.", "Half of the heat is carried by phonons below 80 cm⁻¹, and nine tenths below 127, in a spectrum that reaches 444 and whose widest gap runs from 191 to 312. Half is carried by free paths of over 24 nm, in modes that hold 6.4% of the heat capacity. Half is carried by phonons that are faster than 2.5 km/s, and half by those that live longer than 7.8 ps. These medians follow whichever modes still carry the heat, so more scattering can raise them.", "By frequency, in steps of 20 cm⁻¹ from zero, the shares of the heat are 3, 19, 14, 14, 16, 17, 11 and 3%, with 3% above 160. By branch, counted from the lowest at each wavevector, the first 6 carry 18, 24, 28, 17, 10 and 2%, and the other 6 together 1%.", "These are the 8 modes with the largest shares of the heat on this mesh of 3,971 wavevectors, each with its number of equivalent wavevectors, its frequency, speed and lifetime, and their joint share: branch 3 at q = (1/19, 0, 0), ×6, 24 cm⁻¹, 4.6 km/s, 180 ps, 4.2%; branch 3 at q = (1/19, 0, 1/11), ×12, 33 cm⁻¹, 4.7 km/s, 74 ps, 3.1%; branch 3 at q = (0, 0, 1/11), ×2, 25 cm⁻¹, 5.1 km/s, 280 ps, 2.7%; branch 2 at q = (1/19, 0, 1/11), ×12, 16 cm⁻¹, 2.9 km/s, 63 ps, 1.0%; branch 3 at q = (1/19, 0, 2/11), ×12, 51 cm⁻¹, 4.6 km/s, 27 ps, 0.9%; branch 3 at q = (1/19, 1/19, 1/11), ×12, 48 cm⁻¹, 4.6 km/s, 26 ps, 0.9%; branch 2 at q = (1/19, 0, 0), ×6, 13 cm⁻¹, 2.4 km/s, 120 ps, 0.8%; branch 1 at q = (1/19, 0, 1/11), ×12, 16 cm⁻¹, 2.3 km/s, 71 ps, 0.7%. The modes nearest Γ also stand for the longer waves that the mesh misses, so their shares, and those of the lowest frequencies, depend on the mesh. The four-phonon rates are sampled at random, so the lifetime and share of a mode that is scattered mostly that way can be far off.", "It would be 48% higher without four-phonon scattering, 6% higher with one isotope of each element, and 9% lower by relaxation times, which treat every collision as resisting the flow. Tunnelling between modes gives 1% of it, or 0.11 W/(m K), which is left out of the shares of the heat above. Our own correction for the longest sound waves, which phono3py's mesh samples poorly, gives 6% of the conductivity. In grains of 100 nm, whose walls scatter every phonon, it is 8.72 W/(m K), or 69% as much. Of the heat in those grains, tunnelling aside, half is carried below 91 cm⁻¹ and nine tenths below 132, and the lowest three branches carry 64%. With tunnelling, the conductivity within such a grain is 8.08 W/(m K) along a, 8.08 along b and 9.99 along c.", "By the fitted force constants, the lowest optical mode at Γ is 75 cm⁻¹, moving the atoms mostly perpendicular to c, with 85% of its kinetic energy on Cl and 15% on Li; and the lowest mode of the waves that double the cell, at A, is 54 cm⁻¹, moving the atoms mostly perpendicular to c, with 84% of its kinetic energy on Cl and 16% on Li. A mode can be low because its atoms are heavy, so these shares needn't show which atom is held most loosely.", "A separate calculation of its harmonic spectrum, by frozen waves, found no imaginary mode at its own wavevectors."]}, "run_times": {"this_property": ["Drawing of randomly displaced supercells: 1 s on 4 vCPUs (AMD EPYC).", "r²SCAN single point, 112 runs: from 4 s (20 atoms, 2×2×2 k-mesh) to 16 s (32 atoms, 12 k-points) on 4 vCPUs, summing to 13 min.", "r²SCAN DFPT permittivity and Born charges with their ground state (4 atoms, 144 k-points, further k-points of its own for the field's response): 7 s on 4 vCPUs (AMD EPYC).", "phono3py and FourPhonon, phonon Boltzmann transport with three-phonon scattering and randomly sampled four-phonon processes, after a fit of force constants to given forces (4 atoms, 3,971 three-phonon q-points): 3.3 min on 16 vCPUs (AMD EPYC).", "Together these used 1.8 vCPU-hours."]}}